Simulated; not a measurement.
{"formula": "Bi3CuO6", "space_group": "P2_1", "property": "altermagnetism and spin splitting", "method": {"name": "r²SCAN+U (U = 3 eV on Cu)", "program": "dft", "known_error": "Its classing of a given order agreed with a second analysis for all 137 antiferromagnets in our tests, so it is as sure as the calculated order and structure."}, "notes": ["These values belong to the calculated collinear order, which may well not be the real one, and another order would have others.", "The values leave out spin–orbit coupling.", "The remaining notes are on the crystal's structure and ground state.", "In our tests on ten oxides and oxychlorides of divalent Cu, the gap in r²SCAN with a U missed measured ones by 0.4 eV on average, and was from 1.0 too narrow to 0.4 too wide.", "r²SCAN+U can choose the wrong magnetic order, or give one to a crystal that really has none.", "Where Cu is beyond divalent, the gap and the moments can be false: r²SCAN with a U gave both to LaCuO₃, whose films are paramagnetic metals (Wang et al., arXiv:2504.07369, 2025).", "With a U, an order of the d orbitals can distort a crystal far more than it really does."], "caution": "Some of these results are doubtful; see the notes after them.", "values": {"is_altermagnet": false, "largest_spin_moment_within_a_sphere_μB": 0.58, "best_other_order_less_best_altermagnet_meV_per_magnetic_atom": -0.1}, "structure": {"cell": {"a": 7.266, "b": 5.637, "c": 7.648, "beta": 104.52}, "sites": [["Bi", "2a", 0.087, 0, 0.3906], ["Bi", "2a", 0.18, 0.9121, 0.9458], ["Bi", "2a", 0.4107, 0.4961, 0.6505], ["Cu", "2a", 0.4284, 0.4715, 0.1435], ["O", "2a", 0.0213, 0.5886, 0.9237], ["O", "2a", 0.1541, 0.7319, 0.6171], ["O", "2a", 0.1673, 0.2595, 0.6542], ["O", "2a", 0.334, 0.7688, 0.2132], ["O", "2a", 0.4327, 0.3294, 0.3792], ["O", "2a", 0.4786, 0.658, 0.9284]], "relaxed_in": "r²SCAN+U (U = 3 eV on Cu)", "starting_structure": "a calculated one from the Alexandria database"}, "ground_state": {"method": "r²SCAN+U", "program": "dft", "energy_above_hull_meV_per_atom": 114, "magnetic_order": "antiferromagnetic"}, "notes_on_the_results": {"notes": ["In the calculated order, spins are opposed in all of the Cu–Cu pairs at 3.87 Å. The real crystal's pattern can be another.", "It isn't an altermagnet, since a translation takes one spin's atoms to the other's, which makes the two spins' bands the same at every k-point. Of the orders that were searched, the best altermagnet lies within 1 meV per Cu of it, which is too close to rank. That compares the best order of each sort on the structure and k-points of the search's rougher runs, and so leaves out what each gains by relaxing.", "The remaining notes are on the crystal's structure and ground state.", "The crystal's relaxation began in space group Cmc2_1 with 20 atoms in the primitive cell, and didn't keep that symmetry.", "The pattern of the opposed spins is in doubt, since the order that was lowest in rougher runs seems to lack a change of structure by which the ground state gained.", "Against the structure on which the magnetic orders were first compared, the lowest one's relaxation strains the crystal by up to 2.7% and shifts atoms by up to 0.87 Å.", "The ground state's band edges weren't searched for again with spin–orbit coupling, so its gap with that may be too wide."]}}